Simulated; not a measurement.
{"formula": "YCu2Si2", "space_group": "I4/mmm", "property": "surface energy and work function", "of": {"face": "(1 0 1)", "terminations": ["Y, with Cu at 0.92 Å beneath it as cut", "Cu, with Si at 0.48 Å beneath it as cut"]}, "method": {"name": "r²SCAN on a slab", "program": "dft", "known_error": "In our r²SCAN tests, work functions were 0.2 eV too low on average and up to 0.7 (37 faces of 16 crystals), and five elements' mean surface energies within 21% of measurement; compounds' are untested."}, "notes": ["The surface stress is rough: in our test on one face of a metal, it went from 0.8 to 1.9 N/m with the mesh and the thickness.", "The cut breaks 18.9 Y–Cu (3.17 Å), 18.9 Y–Si (3.04 Å), 9.4 Cu–Cu (2.80 Å) and 9.4 Cu–Si (2.37 Å) bonds per nm², for the two new faces together.", "The slab's two sides differ, so its energy and stress are their means, and any pair of numbers is in the order of the terminations.", "The slab is bare and stoichiometric. A learned potential (PET-OMat) chose its cut and starting positions, from which r²SCAN relaxed it, with its middle held. A reconstruction may have been missed, and no other thickness was tried."], "values": {"mean_surface_energy_J_per_m2": 1.78, "work_function_eV": [2.45, 4.85], "mean_tensile_surface_stress_averaged_over_directions_N_per_m": 0.8, "outer_atoms_move_out_from_slab_middle_A": [{"Y": -0.23}, {"Cu": -0.32}]}, "structure": {"cell": {"a": 3.963, "c": 9.922}, "sites": [["Y", "2a", 0, 0, 0], ["Cu", "4d", 0, 0.5, 0.25], ["Si", "4e", 0, 0, 0.3816]], "relaxed_in": "r²SCAN", "starting_structure": "a calculated one from the Materials Project", "slab": {"atoms": 20, "thickness_A": 14.7, "surface_cell": {"a": 3.96, "b": 5.7, "gamma": 110.3}}}, "ground_state": {"method": "r²SCAN", "program": "dft", "energy_above_hull_meV_per_atom": 0, "magnetic_order": "none"}, "notes_on_the_results": {"notes": ["Another cut of this face gives 1.69 J/m²."]}, "run_times": {"this_property": ["The learned potential PET-OMat, first guess at the structure, which DFT may not use (5 atoms): 13 s on 4 vCPUs (Intel Xeon).", "The learned potential PET-OMat, screening and relaxations of candidate slabs, 3 runs (at most 112 atoms): from 28 s (1 face) to 2.4 min (13 faces) on 16 vCPUs, summing to 3.3 min.", "r²SCAN relaxation in a fixed cell, 5 runs (cell with vacuum): from 15 s (15 atoms, 100 k-points, 4 steps) to 57 s (30 atoms, 50 k-points, 5 steps) on 16 vCPUs (AMD EPYC), summing to 3.3 min.", "r²SCAN single point, 6 runs: from 17 s (10 atoms, 1,372 k-points) to 57 s (40 atoms, 84 k-points, cell with vacuum) on 16 vCPUs (AMD EPYC), summing to 3.8 min.", "r²SCAN single point, 4 runs: from 13 s (5 atoms, 14×14×14 k-mesh) to 46 s (5 atoms, 3,528 k-points) on 4 vCPUs (AMD EPYC), summing to 2.4 min.", "Together these used 2.9 vCPU-hours.", "These runs were for 5 cuts of its faces together."]}}